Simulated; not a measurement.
{"formula": "SmCo9Si4", "space_group": "I4/mcm", "property": "relaxed structure and formation energy", "method": {"name": "r²SCAN", "program": "our DFT code", "known_error": "On magnetic metals in our tests, it missed measured formation enthalpies by 0.08 eV per atom and volumes by 2% on average. Its competing phases and elements may have used any of our builds. Put on one zero, their energies agreed within 0.13 meV per atom in nine of ten, but about one magnetic run in fifty ended in another state."}, "notes": ["A learned potential took the relaxation's first steps, and DFT finished it. No distortion of lower symmetry was looked for, except any that an order of spins or orbitals brings, so the crystal may be unstable against one.", "The hull is built from a list of measured and predicted phases of these elements, in the same method. Most of those were relaxed by a learned potential and then loosely by DFT, which in a few left the potential's cell as it was.", "The states at the Fermi level are averaged over about 0.1 eV.", "A label such as Co1 counts that element's sites, in the structure's order.", "Our list of phases has no other structure of this formula, so none was compared.", "Sm is calculated as trivalent, with its 4f electrons held in the core, so their moment and levels are left out. Its PAW file is pslibrary's, regenerated with an added f projector that was set by agreement with VASP.", "Holding 4f in the core leaves false steps in formation energy from one lanthanide to the next. The energy above the hull mostly cancels these steps. r²SCAN puts the magnetic metals Cr, Fe and Co too low in energy beside many of their compounds, so one that has been made can seem unstable, most of all where that element is among its competing phases. In our tests, the formation energies of CoSb, Co₂P, Zr₂Co, HfCo₂, FeGe, FeSi and Cr₃Si lay about 0.1 to 0.2 eV per atom above measured ones, but those of Pt's alloys with Cr or Fe (CrPt₃, FePt, FePt₃ and Fe₃Pt) lay about as far below. A frozen 4f shell overstates the lanthanides' contraction.", "r²SCAN can give a metal moments that are too large, or that the real one lacks, and can choose the wrong order."], "structure": {"cell": {"a": 7.672, "c": 11.557}, "sites": [["Sm", "4a", 0, 0, 0.25], ["Co", "4d", 0, 0.5, 0], ["Co", "16k", 0.0682, 0.1964, 0], ["Co", "16l", 0.1288, 0.6288, 0.3197], ["Si", "16l", 0.1674, 0.6674, 0.1244]], "relaxed_in": "r²SCAN", "before_relaxation": {"source": "a measured one from the Crystallography Open Database", "space_group": "I4/mcm", "cell": {"a": 7.786, "c": 11.505}, "sites": [["Sm", "4a", 0, 0, 0.25], ["Co", "4d", 0, 0.5, 0], ["Co", "16k", 0.071, 0.1993, 0], ["Co", "16l", 0.1287, 0.6287, 0.3174], ["Si", "16l", 0.1704, 0.6704, 0.1225]]}}, "values": {"formation_energy_eV_per_atom": -0.4, "energy_above_hull_meV_per_atom": 0, "band_gap_eV": 0.0, "states_at_fermi_level_per_eV_per_atom": 0.35, "unenhanced_sommerfeld_coefficient_mJ_per_K2_per_mol_of_atoms": 0.83, "density_g_per_cm3": 7.74, "volume_Å3_per_atom": 12.15, "magnetic_order_without_4f_moments": "ferromagnetic", "kind_of_order_is_decided_in_this_method": true, "net_moment_without_4f_moments_μB_per_formula_unit": 10.09, "dimensions_of_bonding": 3, "is_polar": false, "nearest_neighbours_Å": {"Co–Co": 2.26, "Co–Si": 2.29, "Sm–Co": 3.12}, "neighbours": {"Sm": "16 Co (8 at 3.12 and 8 at 3.30 Å) and 8 Si at 3.20 Å", "Co1": "4 Si at 2.32 Å and 8 Co (4 at 2.39 and 4 at 2.51 Å) [icosahedron]", "Co2": "6 Co at 2.26 to 2.55 Å, 4 Si (2 at 2.50 and 2 at 2.54 Å) and 2 Sm at 3.30 Å [1 more Co at 3.19 Å]", "Co3": "4 Si (1 at 2.29, 1 at 2.30 and 2 at 2.38 Å), 7 Co at 2.51 to 3.08 Å and 2 Sm at 3.12 Å", "Si": "9 Co at 2.29 to 2.54 Å, 1 Si at 2.88 Å and 2 Sm at 3.20 Å"}, "lowest_mixture_of_other_formulas": [{"formula": "Co3Si", "space_group": "Fm-3m", "share_of_atoms": 0.571, "formation_energy_eV_per_atom": -0.24, "structure_is_by_analogy": true}, {"formula": "SmCo2Si2", "space_group": "I4/mmm", "share_of_atoms": 0.357, "formation_energy_eV_per_atom": -0.73, "structure_is_from": "the Materials Project"}, {"formula": "Co", "share_of_atoms": 0.071}], "energy_above_that_mixture_meV_per_atom": -2}, "measured": ["Measured at an unlisted temperature: a = 7.786 Å and c = 11.505 Å (Journal of Alloys and Compounds 366, 187, 2004; COD 1533298). The relaxed volume is 2.5% smaller. In the measured cell, the relaxed fractional coordinates put every atom within 0.04 Å of its measured place.", "Measured: band gap 0 eV (metallic, no gap).", "Measured: density 7.553 g/cm³ (Ce2Ni17Si9 type, powder, X-ray density, X-ray Rietveld refinement).", "Measured: volume 12.45 Å³/atom (diffraction)."], "notes_on_the_results": {"notes": ["The formation energy is relative to rhombohedral Sm, ferromagnetic fcc Co (lower in r²SCAN than its usual form) and diamond Si.", "The relaxed crystal is itself among the listed phases, one from the Materials Project, and the Materials Project or the COD lists a sample in its space group."]}, "run_times": {"relaxation_and_ground_state": ["The learned potential PET-OMat, first guess at the structure, which DFT may not use (28 atoms): 8 s on 4 vCPUs (AMD EPYC).", "Our DFT code, r²SCAN single point, 14 runs: from 26 s (28 atoms, 5×5×5 k-mesh, light settings) to 3.1 min (28 atoms, 5×5×5 k-mesh, spin-polarised, light settings) on 4 vCPUs, summing to 18 min.", "Our DFT code, r²SCAN single point, 7 runs (spin-polarised): from 20 s (28 atoms, 5×5×5 k-mesh, light settings) to 7.9 min (112 atoms, 100 k-points) on 16 vCPUs, summing to 14 min.", "Our DFT code, r²SCAN single point, 2 runs (spin-polarised, light settings): 5 s (56 atoms, 64 k-points) and 9 s (112 atoms, 32 k-points) on one H100 GPU.", "Our DFT code, r²SCAN relaxation (28 atoms, 5×5×5 k-mesh, spin-polarised, 6 steps): 1.7 min on 4 vCPUs (Intel Xeon 6975P-C).", "Our DFT code, r²SCAN relaxation, 2 runs (spin-polarised): 1.7 min (56 atoms, 64 k-points, 7 steps) and 5.2 min (112 atoms, 32 k-points, 5 steps) on 16 vCPUs (AMD EPYC).", "Our DFT code, r²SCAN single point, with its SCF unconverged, 2 runs (56 atoms, 64 k-points, spin-polarised, light settings): 2.9 to 4.6 min each on 16 vCPUs (AMD EPYC).", "Our DFT code, r²SCAN single point, with its SCF unconverged (56 atoms, 64 k-points, spin-polarised, light settings): 44 min on 4 vCPUs (Intel Xeon Platinum 8488C).", "Our DFT code, r²SCAN single point, 2 runs (56 atoms, 64 k-points, spin-polarised, light settings): 15 to 19 min each on 16 vCPUs (AMD EPYC).", "Our DFT code, r²SCAN single point, 2 runs (spin-polarised, light settings): 75 s (28 atoms, 5×5×5 k-mesh) and 2.5 min (56 atoms, 64 k-points) on one H100 GPU.", "Our DFT code, r²SCAN relaxation, with its SCF unconverged (28 atoms, 5×5×5 k-mesh, spin-polarised): 4.8 min on 16 vCPUs (Intel Xeon).", "Our DFT code, r²SCAN relaxation (28 atoms, 5×5×5 k-mesh, spin-polarised, 2 steps): 21 min on 16 vCPUs (AMD EPYC).", "Our DFT code, r²SCAN single point with band energies, 2 runs (28 atoms, 400 k-points, spin-polarised): 41 s (bands at 28 k-points) and 74 s (bands at 70 k-points) on 16 vCPUs.", "Together these used 28 vCPU-hours and 4.0 min of an H100."]}}